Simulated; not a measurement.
{"formula": "GeNbS3", "space_group": "Pnma", "property": "optical response and colour of a metal", "method": {"name": "r²SCAN+rVV10", "program": "dft", "known_error": "In our tests on 21 metals, its reflectance near 633 nm missed the measured one by 4 percentage points in the median, but by 19 to 28 in copper, TiN and AuAl₂, and in an earlier test by 38 in VN."}, "notes": ["The spectrum is that of independent particles, without local fields or spin–orbit coupling. The free electrons' damping isn't calculated, but taken as 0.1 eV. The transitions between bands are smeared by 0.1 eV, and their lifetimes, which would smooth peaks and dips, are left out.", "A reflectance is a flat surface's at normal incidence, and the colour is that of its mirror reflection in daylight. They and ε are means over polarisations. The film is free-standing and has that mean ε, and the sunlight is AM1.5G. The sphere is far smaller than the wavelength, and a value for a range is a mean over photon energy. The dip is the lowest clear local minimum from 390 to 750 nm, and its place is only rough.", "The lowest plasmon is taken as the first energy at which ε₁ rises through zero with an ε₂ under 2, or under 5 if that zero is sharp. The strongest peak of energy loss can lie far higher."], "caution": "Some of these results are doubtful; see the notes after them.", "structure": {"cell": {"a": 12.05, "b": 3.415, "c": 10.79}, "sites": [["Ge", "4c", 0.1283, 0.25, 0.1181], ["Nb", "4c", 0.4603, 0.25, 0.8828], ["S", "4c", 0.0053, 0.25, 0.8491], ["S", "4c", 0.1842, 0.25, 0.3335], ["S", "4c", 0.3925, 0.25, 0.0949]], "relaxed_in": "r²SCAN+rVV10", "starting_structure": "a calculated one from the Alexandria database"}, "values": {"unscreened_plasma_energy_of_free_electrons_eV": 2.0, "least_unscreened_plasma_energy_over_polarisations_eV": 0.66, "polarisation_of_plasmon_and_onset": "along b", "lowest_plasmon_eV": 1.75, "interband_onset_eV": null, "width_of_clear_window_above_plasmon_eV": 0.0, "reflectance_percent": {"450 nm": 22, "550 nm": 31, "633 nm": 31, "650 nm": 30}, "permittivity_at_633_nm": {"ε1": 4.7, "ε2": 7.5}, "dip_in_reflectance": {"wavelength_nm": 420, "reflectance_percent": 19}, "interband_ε2": {"0.5 eV": 5.4, "0.75 eV": 4.3, "1 eV": 6.4, "1.25 eV": 16, "1.5 eV": 13, "2 eV": 7.6, "3 eV": 2.8, "5 eV": 8.7}, "colour_CIELAB": {"L*": 61, "a*": 0, "b*": 13, "C*": 13}, "sunlight_absorbed_by_an_opaque_piece_percent": 65, "daylight_through_a_10_nm_film_percent": 53, "width_of_hyperbolic_range_eV": 0.38, "absorption_of_a_small_sphere_in_water_um2_per_um3": {"400 to 700 nm": 15, "700 to 1350 nm": 7.5}, "mean_interband_ε2_from_800_to_2500_nm": 9.2}, "ground_state": {"method": "r²SCAN+rVV10", "program": "dft", "energy_above_hull_meV_per_atom": 103, "magnetic_order": "none"}, "notes_on_the_results": {"notes": ["The free electrons' plasma energy is 2.00 eV (0.7 along a, 3.3 along b and 0.9 along c). The plasmon is given for light polarised along b, where the crystal conducts best. That polarisation's ε₁ first rises through zero at 0.82 eV, but with an ε₂ of 8.3 that is too damped to count as a plasmon. The lowest zero that is sharp, or has little loss, is the plasmon at 1.75 eV. By axis, the lowest plasmons are: none under 8 eV (a zero at 0.12 eV is too damped) along a, 1.75 eV (a zero at 0.82 eV is too damped) along b and none under 8 eV (a zero at 0.14 eV is too damped) along c.", "Up to 8 eV, the mean ε₂ of the transitions between bands has local peaks of 16 at 1.3 eV and 12 at 6.0 eV. For light polarised along b, the ε₂ of the transitions between bands is already over 1 at 0.3 eV, the lowest energy that is looked at, so no onset is given. It is over 1 at the plasmon, so no clear window, in which it would stay under 1, opens there.", "At 633 nm, by axis, ε is 6.6 + 7.0i along a, 4.6 + 5.3i along b and 2.8 + 10i along c. Depending on the polarisation, it reflects 30% along a, 25% along b and 38% along c, a contrast of 14 points by the unrounded values.", "Between 0.5 and 5 eV, a small sphere of it in water absorbs with its most prominent peak at 2.32 eV, where its cross-section for each volume is 20 μm² per μm³ and ε is 0.26 + 4.9i for the polarisation that absorbs most. By 5 eV that cross-section has risen further, to 27. The sphere's plasmon needs ε₁ near −3.5 and a small ε₂.", "From 0.3 eV, the lowest energy that is looked at, to 0.68 eV the crystal is hyperbolic: ε₁ is negative for one polarisation and positive for another, and in both larger in size than ε₂. The loss matters least at 0.48 eV, where ε is 9.9 + 3.4i along a, −35 + 17i along b and 14 + 6.1i along c. Its upper end is set by the negative ε₁, and just beyond it ε is −7.8 + 8.4i along b.", "Local fields would change ε most for light polarised perpendicular to its chains. Its free electrons move almost only along one direction. Such a metal often opens a gap by a Peierls distortion, which needs a larger cell or less symmetry than the relaxation allows."]}, "run_times": {"this_property": ["r²SCAN+rVV10 single point with independent-particle optics (20 atoms, 132 k-points, 66-point k-mesh for the optics, 237 bands, k·p interpolation between the k-points): 65 s on 16 vCPUs (AMD EPYC)."]}}